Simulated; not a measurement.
{"formula": "Na3LiP2O7", "space_group": "C222_1", "property": "spin–orbit splittings at the band edges", "method": {"name": "r²SCAN with spin–orbit coupling", "program": "dft", "known_error": "In our tests on 11 semiconductors with no atom heavier than tellurium, r²SCAN's split-off energies were typically 5% under the measured ones (in Carrier and Wei, arXiv:cond-mat/0403409), while its gaps are usually too narrow, and its spin splittings have had only one test against measurement (Sakano et al., arXiv:1205.3005)."}, "notes": ["The bands, and so the gap, were made self-consistent with spin–orbit coupling, with no atom moved.", "Coordinates of k are in the reciprocal axes of the conventional cell.", "The remaining notes are on the crystal's structure and ground state.", "The gap in r²SCAN is typically 20 to 30% too narrow, by our tests."], "values": {"r²SCAN_gap_without_the_coupling_eV": 5.82, "r²SCAN_gap_with_the_coupling_eV": 5.82, "valence_top_at": "zone-boundary point k = (0, 1, 0)", "conduction_bottom_at": "Γ", "valence_spin_splitting_meV": 0, "valence_spin_splitting_coefficient_α_eV_Å": "under 0.05", "conduction_spin_splitting_meV": 0, "conduction_spin_splitting_coefficient_α_eV_Å": "under 0.05"}, "structure": {"cell": {"a": 5.485, "b": 9.108, "c": 12.2}, "sites": [["Na", "4a", 0.1544, 0, 0], ["Na", "8c", 0.1271, 0.3268, 0.8802], ["Li", "4b", 0, 0.0399, 0.25], ["P", "8c", 0.1419, 0.3326, 0.1481], ["O", "4b", 0, 0.4097, 0.25], ["O", "8c", 0.0429, 0.3254, 0.4442], ["O", "8c", 0.147, 0.0621, 0.6276], ["O", "8c", 0.227, 0.1821, 0.1871]], "relaxed_in": "r²SCAN", "starting_structure": "a calculated one from the Materials Project"}, "ground_state": {"method": "r²SCAN", "program": "dft", "energy_above_hull_meV_per_atom": 0, "magnetic_order": "none"}, "notes_on_the_results": {"notes": ["Without the coupling, neither edge is a threefold level that lies clear of the other bands, so no split-off energy is given.", "Spins at the valence edge: the band's two branches lie within 1 meV of each other. Near the zone-boundary point k = (0, 1, 0) they have no splitting that is linear in k, or one with a coefficient under 0.05 eV Å. The fit gives about 0.007, which is too small to be resolved here.", "Spins at the conduction edge: the band's two branches lie within 1 meV of each other. Near Γ they have no splitting that is linear in k, or one with a coefficient under 0.05 eV Å."]}, "run_times": {"this_property": ["r²SCAN+SOC single point with band energies (26 atoms, 30 k-points, with a search for the band edges over many further k-points): 1.9 min on 16 vCPUs (AMD EPYC)."]}}